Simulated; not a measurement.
{"formula": "Mn3Si4", "space_group": "I4/mmm", "property": "relaxed structure and formation energy", "method": {"name": "r²SCAN", "program": "dft", "known_error": "On magnetic metals in our tests, it missed measured formation enthalpies by 0.08 eV per atom and volumes by 2% on average."}, "notes": ["A learned potential took the relaxation's first steps, and DFT finished it. No distortion of lower symmetry was looked for, except any that an order of spins or orbitals brings, so the crystal may be unstable against one.", "The hull is built from a list of measured and predicted phases of these elements, in the same method. Most of those were relaxed by a learned potential and then loosely by DFT, which in a few left the potential's cell as it was.", "In our tests the cohesive energies of 22 transition metals missed by 0.4 eV per atom on average, and a compound carries its elements' errors in proportion.", "The states at the Fermi level are averaged over about 0.1 eV.", "A label such as Mn1 counts that element's sites, in the structure's order.", "The formation energy is relative to antiferromagnetic δ-Mn (lower in r²SCAN than its usual form) and diamond Si.", "Our list of phases has no other structure of this formula, so none was compared.", "r²SCAN can give a metal moments that are too large, or that the real one lacks, and can choose the wrong order."], "caution": "Some of these results are doubtful; see the notes after them.", "values": {"formation_energy_eV_per_atom": -0.192, "energy_above_hull_meV_per_atom": 92, "cohesive_energy_eV_per_atom": 4.24, "band_gap_eV": 0.0, "states_at_fermi_level_per_eV_per_atom": 0.4, "unenhanced_sommerfeld_coefficient_mJ_per_K2_per_mol_of_atoms": 0.95, "density_g_per_cm3": 6.06, "volume_Å3_per_atom": 10.85, "magnetic_order": "ferromagnetic", "kind_of_order_is_decided_in_this_method": false, "net_moment_μB_per_formula_unit": 0.81, "dimensions_of_bonding": 3, "is_polar": false, "nearest_neighbours_Å": {"Mn–Si": 2.31}, "neighbours": {"Mn1": "8 Si at 2.43 Å and 6 Mn (2 at 2.76 and 4 at 2.87 Å)", "Mn2": "9 Si (4 at 2.31, 4 at 2.49 and 1 at 2.55 Å) and 5 Mn (1 at 2.76 and 4 at 2.87 Å)", "Si1": "5 Mn (4 at 2.31 and 1 at 2.55 Å) and 5 Si (4 at 2.49 and 1 at 2.54 Å)", "Si2": "8 Mn (4 at 2.43 and 4 at 2.49 Å) and 6 Si (1 at 2.54, 1 at 2.66 and 4 at 2.87 Å)"}, "lowest_mixture_of_other_formulas": [{"formula": "MnSi", "space_group": "P2_13", "share_of_atoms": 0.857, "formation_energy_eV_per_atom": -0.332, "structure_is_from": "the Materials Project"}, {"formula": "Si", "share_of_atoms": 0.143}], "energy_above_that_mixture_meV_per_atom": 92}, "structure": {"cell": {"a": 2.875, "c": 18.379}, "sites": [["Mn", "2a", 0, 0, 0], ["Mn", "4e", 0, 0, 0.1504], ["Si", "4e", 0, 0, 0.2894], ["Si", "4e", 0, 0, 0.4277]], "relaxed_in": "r²SCAN", "before_relaxation": {"source": "a calculated one from the Alexandria database", "space_group": "I4/mmm", "cell": {"a": 2.909, "c": 18.52}, "sites": [["Mn", "2a", 0, 0, 0], ["Mn", "4e", 0, 0, 0.1503], ["Si", "4e", 0, 0, 0.2892], ["Si", "4e", 0, 0, 0.4282]]}}, "notes_on_the_results": {"notes": ["The magnetic order is undecided, since the lowest states are too close to rank with confidence."]}, "run_times": {"relaxation_and_ground_state": ["The learned potential PET-OMat, first guess at the structure, which DFT may not use (7 atoms): 8 s on 4 vCPUs (AMD EPYC).", "r²SCAN single point, 18 runs: from 4 s (7 atoms, 675 k-points, light settings) to 2.7 min (14 atoms, 392 k-points, spin-polarised, light settings) on 4 vCPUs, summing to 15 min.", "r²SCAN single point, 11 runs (spin-polarised): from 9 s (14 atoms, 256 k-points, light settings) to 1.9 min (28 atoms, 400 k-points) on 16 vCPUs, summing to 7.1 min.", "r²SCAN relaxation, 6 runs (spin-polarised): from 57 s (7 atoms, 484 k-points, 6 steps) to 15 min (14 atoms, 280 k-points, 10 steps) on 16 vCPUs, summing to 41 min.", "r²SCAN relaxation (7 atoms, 484 k-points, 5 steps): 41 s on 4 vCPUs (Intel Xeon).", "r²SCAN relaxation, with its SCF unconverged (14 atoms, 280 k-points, spin-polarised, 1 step): 2.1 min on 16 vCPUs (Intel Xeon).", "r²SCAN single point with band energies (7 atoms, 1,600 k-points, bands at 292 k-points, spin-polarised): 33 s on 16 vCPUs (AMD EPYC).", "Together these used 15 vCPU-hours."]}}